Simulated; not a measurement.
{"title": "Selective deposition: a molecule's loss from a full layer of BuNH₂ [butylamine] on bare Cu(111), by heat", "notation": "A star marks what is bound to the surface. Where an atom or a bond is called the face's, it may be the layer's.", "scope": "Only a few sorts of loss were searched, and “the by-product” is whatever leaves the layer. The molecule's going back as it came isn't among them. What a scission leaves on the metal wasn't followed further. No other isomer of what leaves was searched.", "series": [{"series": "Selective deposition: a molecule's loss from a layer of BuNH₂ [butylamine] on each surface, by heat", "what_changes": "the surface"}, {"series": "Selective deposition: a molecule's loss from a layer of each inhibitor on bare Cu(111), by heat", "what_changes": "the inhibitor"}], "method": {"slab": "The slab was cut from the bulk crystal, with 4 atomic layers. The lowest 2 are held at the bulk's places. Its pattern was then repeated in a wider cell. It carries a layer of C₄H₁₀N from BuNH₂, held by N–Cu bonds (BuNH₂ → C₄H₁₀N* + ½ H₂), with 9 in the cell, or 6.1 per nm². Learned potentials proposed that packing, and it's full by our own criterion. For each sort of loss up to three molecules were tried, from the half that the potential finds better held (or the nearest pairs, for a disulfide), and the easiest is given. A weaker one may go sooner, and the last ones later. For this record DFT relaxed all but the 54 held atoms of the slab's 243 (Cu₁₀₈C₃₆H₉₀N₉), in a periodic cell of 13.08 by 13.08 Å at 120° (1.48 nm²) that is 30 Å high.", "dft": "Plane-wave PAW DFT, with a cutoff of 510 eV (around which the plane waves fade out), a 2×2 mesh of k-points shifted from Γ by 0.5 and 0.5 of a step, Gaussian smearing of 0.2 eV and a dipole correction. Each gas is one molecule in a box, at the same cutoff. Structures were converged on r²SCAN+rVV10's own forces, to 0.03 eV/Å unless a doubt says otherwise, by our optimiser, in which a learned potential only chooses the next point. Each energy is then a single point with a search for lower electronic states, magnetic ones included. The values in optB88-vdW, rev-vdW-DF2 and RPBE are such single points on r²SCAN+rVV10's structures, and not those methods' own minima or saddles. RPBE has no dispersion term, so can put a state that dispersion binds, as it does a large adsorbed molecule, far too high.", "search_for_reactions": "The sorts of reaction were chosen by rule, from the molecule's groups and the face's sites. Each was searched with the potential PET-MAD (PET-MAD-S 1.6, learned from r²SCAN without spin), with D3(BJ) added, from many conformers at a few sites of each kind, by climbing from half-made bonds and by driving them. DFT followed the likeliest paths of the likeliest sorts, going by their tops and by how firmly their products are held. A product is its own path's, and a lower one may lie at another site. A saddle has a negative curvature in DFT, and was followed down on both sides. No barrier was searched for between the layer and a path's own start. A lower path, or another reaction altogether, may exist.", "warnings": "The optimiser's points go through the program's interface for dynamics, which can warn of a trajectory's energy whenever the search jumps to an unrelated structure. A real change of electronic state at a given structure shows against its single point, and is then listed as a doubt.", "states": "All of these are r²SCAN+rVV10's, unless a key names another method. An atom's number is its place in the cell, and a bonded neighbour is any atom within about 1.3 times the sum of the covalent radii, which at a saddle can be a mere contact. Energies count from the surface before the step, with any arriving gas far away. An imaginary wavenumber is from DFT's curvature along a direction that the optimiser's model gave, so its size is a lower limit. Where a molecule has no bound empty level, its LUMO is a state of its box. The dipole is the whole cell's, and is positive where its positive end is on top. Lists of vibrations hold the other atoms still, and so can give a smaller imaginary one. Positions are those of the molecule and the atoms that hold it, with the vacuum along +z."}, "known_errors": ["This method's transition states missed our check against measurements: r²SCAN+rVV10 put 18 of 19, mostly of small molecules on silicon and metals, lower against the gas than experiments do, and was off by 0.38 eV on average (76% of their mean size, or 3.7 decades in a rate at 250 °C), and rev-vdW-DF2 by 0.30 eV (59%). A second check judged r²SCAN+rVV10's mean errors by pass marks that we fixed beforehand. Its measurements are mostly of small molecules, and its desorptions mostly of weakly bound ones, near 200 K. The 55 free-energy barriers to desorption from metals were 22% off, mostly too high, which passes, but is no better than guessing one value for all (rev-vdW-DF2 was 30% off, mostly too low, and misses). Without Au and Ag r²SCAN+rVV10's error is 32%, which would miss. The 31 on bare oxides and graphite were 18% off, which passes (rev-vdW-DF2 was 29% off, and misses). The 20 prefactors of desorption were 1.5 decades off, mostly too high, which only just passes, but is no better than guessing one value for all. The 16 free-energy barriers to a first reaction on metals were 26% off, mostly too low, which misses (rev-vdW-DF2 was 26% off, mostly too low, and misses). The 14 free-energy barriers to a layer's decomposition on metals were 51% off, mostly too high, which misses, and is no better than guessing one value for all (rev-vdW-DF2 was 50% off, and misses). The worst was four times too high, in a perfect layer that left its fragments no free site, and 3 more layers gave no value. The 10 chances that a precursor reacts at a collision were 4.2 decades off, too high in 8, which misses, and is no better than guessing one value for all (rev-vdW-DF2 was 4.0 decades off, too high in 8, and misses). About half of those references are our estimates from the dose that saturates a face, whereas the calculation is for its best site. The 12 chances that H₂ or CH₄ reacts at a collision with a metal were 1.6 decades off, too high in 12, which passes (rev-vdW-DF2 was 1.0 decades off, too high in 10, and passes). The 43 full layers' densities were 27% off, which misses. On metals the outcome was right for 42 of 43 molecules that react on heating, and 18 of 27 that leave whole, which misses. Another 5 of its slowest cases hadn't ended. No rate was checked for a precursor of Mo, Ru or Hf, on a native oxide, or for any precursor on a layer.", "Outside the rates, energies are electronic ones, extrapolated to no smearing, with no zero-point, thermal or entropy terms and no spin–orbit coupling. They hold for this slab and coverage, and the slab's size wasn't varied for this case.", "The layer is one small, perfect patch, and its neighbours' rearranging adds noise to every energy. A molecule beside a gap, a step or an earlier loss may go much sooner. One that has made further bonds to the face or to its neighbours, which this layer leaves out, may go much later.", "These are calculated steps on ideal slabs, and no forecast of whether or where a film grows, even where the methods agree. A rule that we built on such steps called 22 of 50 published cases of selective deposition rightly (44%), where always saying “no selectivity” gets 25."], "doubts": ["Some of these results are doubtful; see the notes after them."], "reactions": [{"sort": "loss of a β hydrogen", "equation": "C₄H₁₀N* → C₄H₉N + H*", "reacting_bonds": {"where_the_path's_search_began": "with that hydrogen brought to a Cu atom bonded to nine Cu and one N, for the third molecule that was tried", "bonds_to_break": ["C157–H166"], "pairs_that_the_search_drew_together": ["H166–Cu89"], "bonds_free_to_break_or_stay": ["N158–Cu89", "N158–Cu94"]}, "outcome": "One saddle was found on the path.", "values": [{"quantity": "energy of the highest saddle, from the surface before it", "eV": {"r²SCAN+rVV10": 1.14, "optB88-vdW": 1.16, "rev-vdW-DF2": 1.11, "RPBE": 1.36}, "agreement": "The slab's 3 methods with dispersion agree on the sign, and span 0.05 eV, or 4% of r²SCAN+rVV10's value. RPBE, without dispersion, has the same sign as r²SCAN+rVV10."}, {"quantity": "reaction energy with all the products on the surface, from the surface before it", "eV": {"r²SCAN+rVV10": 0.61, "optB88-vdW": 0.6, "rev-vdW-DF2": 0.59, "RPBE": 0.64}, "agreement": "The slab's 3 methods with dispersion agree on the sign, and span 0.02 eV, or 3% of r²SCAN+rVV10's value. RPBE, without dispersion, has the same sign as r²SCAN+rVV10."}, {"quantity": "reaction energy with the by-product in the gas, from the surface before it", "eV": {"r²SCAN+rVV10": 1.55, "optB88-vdW": 1.6, "rev-vdW-DF2": 1.33, "RPBE": -0.55}, "agreement": "The slab's 3 methods with dispersion agree on the sign, and span 0.27 eV, or 17% of r²SCAN+rVV10's value. RPBE, without dispersion, has the opposite sign to r²SCAN+rVV10."}, {"quantity": "desorption energy of the by-product, which includes the surface's relaxation afterwards, with no barrier searched for", "eV": {"r²SCAN+rVV10": 0.94, "optB88-vdW": 1.0, "rev-vdW-DF2": 0.74, "RPBE": -1.2}, "agreement": "The slab's 3 methods with dispersion agree on the sign, and span 0.26 eV, or 28% of r²SCAN+rVV10's value. RPBE, without dispersion, has the opposite sign to r²SCAN+rVV10."}], "states": [{"state": "the path's start", "is": "a minimum", "energy_eV": 0.2, "lengths_Å": {"C157–H166": 1.1, "H166–Cu89": 2.84, "N158–Cu89": 2.01, "N158–Cu94": 2.01}}, {"state": "the saddle", "is": "a saddle", "energy_eV": 1.14, "lengths_Å": {"C157–H166": 1.64, "H166–Cu89": 2.17, "N158–Cu89": 3.01, "N158–Cu94": 1.97}, "imaginary_wavenumber_per_cm": 934, "bonded_neighbours_Å": {"Cu89": "9 Cu at 2.46 to 2.60", "Cu94": "N158 1.97, 9 Cu at 2.48 to 2.60", "C157": "H167 1.09, N158 1.34, C156 1.50", "N158": "H168 1.02, C157 1.34, Cu94 1.97", "H166": "Cu99 1.70"}, "bader_charges_e": {"Cu89": 0.04, "Cu94": 0.2, "C157": 0.53, "N158": -1.19, "H166": -0.23}, "work_function_eV": 3.02, "dipole_e_Å": 1.58, "other_bonds_since_the_reactants": "Cu99–H166 formed"}, {"state": "the path's end", "is": "a minimum", "energy_eV": 0.61, "lengths_Å": {"C157–H166": 2.82, "H166–Cu89": 1.71, "N158–Cu89": 3.13, "N158–Cu94": 2.05}, "bonded_neighbours_Å": {"Cu89": "H166 1.71, 9 Cu at 2.47 to 2.59", "Cu94": "N158 2.05, 9 Cu at 2.50 to 2.65", "C157": "H167 1.09, N158 1.28, C156 1.49", "N158": "H168 1.02, C157 1.28, Cu94 2.05", "H166": "Cu99 1.70, Cu89 1.71, Cu108 1.72"}, "bader_charges_e": {"Cu89": 0.07, "Cu94": 0.19, "C157": 0.72, "N158": -1.24, "H166": -0.33}, "work_function_eV": 2.8, "dipole_e_Å": 1.76, "other_bonds_since_the_reactants": "Cu99–H166 and Cu108–H166 formed"}, {"state": "the surface after the step", "is": "a minimum", "lengths_Å": {"H166–Cu89": 1.69}, "bonded_neighbours_Å": {"Cu89": "H166 1.69, 9 Cu at 2.43 to 2.55", "Cu94": "9 Cu at 2.45 to 2.53", "H166": "Cu89 1.69, Cu99 1.69, Cu108 1.81"}, "bader_charges_e": {"Cu89": 0.07, "Cu94": -0.03, "H166": -0.32}, "work_function_eV": 3.12, "dipole_e_Å": 1.5, "other_bonds_since_the_reactants": "Cu99–H166 and Cu108–H166 formed"}, {"state": "the leaving gas", "is": "a molecule of C₄H₉N", "bonded_neighbours_Å": {"C157": "H167 1.10, N158 1.27, C156 1.49", "N158": "H168 1.02, C157 1.27"}, "bader_charges_e": {"C157": 0.78, "N158": -1.2}, "homo_lumo_gap_eV": {"r²SCAN+rVV10": 5.32}}], "vibrations_at_its_top": {"method": "r²SCAN+rVV10, harmonic, with imaginary wavenumbers written as negative", "moving_atoms": "C4H10N", "zero_point_energy_less_the_reactants_eV": -0.18, "wavenumbers_per_cm": [3472, 3088, 3083, 3060, 3041, 3029, 3014, 3009, 2988, 1492, 1485, 1476, 1459, 1440, 1392, 1375, 1353, 1309, 1295, 1269, 1229, 1206, 1133, 1103, 1062, 1049, 983, 889, 870, 825, 750, 705, 571, 416, 349, 278, 256, 200, 153, 143, 132, 119, 93, 67, -940]}, "positions_Å": {"the saddle": "Cu89 7.24 5.05 12.09; Cu94 9.47 3.72 12.22; Cu99 9.39 6.27 12.08; C154 8.49 5.65 18.36; C155 9.20 5.23 17.08; C156 8.47 5.68 15.81; C157 9.21 5.27 14.57; N158 9.16 4.00 14.15; H159 9.06 5.36 19.24; H160 8.36 6.74 18.39; H161 7.50 5.19 18.43; H162 10.22 5.65 17.07; H163 9.32 4.14 17.05; H164 8.35 6.77 15.83; H165 7.46 5.25 15.79; H166 8.43 6.22 13.49; H167 10.19 5.74 14.44; H168 8.33 3.53 14.50", "the surface after the step": "Cu89 7.28 5.03 12.15; Cu94 9.46 3.76 12.09; Cu99 9.41 6.21 12.09; Cu108 7.29 7.54 12.35; H166 8.09 6.13 13.15"}}, {"sort": "N–C scission", "equation": "C₄H₁₀N* → C₄H₉* + HN*", "reacting_bonds": {"where_the_path's_search_began": "with the C brought to a Cu atom bonded to nine Cu and one N, for the second molecule that was tried", "bonds_to_break": ["N203–C202"], "pairs_that_the_search_drew_together": ["C202–Cu84"]}, "outcome": "One saddle was found on the path.", "values": [{"quantity": "energy of the highest saddle, from the surface before it", "eV": {"r²SCAN+rVV10": 2.13, "optB88-vdW": 2.08, "rev-vdW-DF2": 2.08, "RPBE": 2.24}, "agreement": "The slab's 3 methods with dispersion agree on the sign, and span 0.05 eV, or 2% of r²SCAN+rVV10's value. RPBE, without dispersion, has the same sign as r²SCAN+rVV10."}, {"quantity": "reaction energy with all the products on the surface, from the surface before it", "eV": {"r²SCAN+rVV10": 1.51, "optB88-vdW": 1.63, "rev-vdW-DF2": 1.61, "RPBE": 2.02}, "agreement": "The slab's 3 methods with dispersion agree on the sign, and span 0.12 eV, or 8% of r²SCAN+rVV10's value. RPBE, without dispersion, has the same sign as r²SCAN+rVV10."}], "states": [{"state": "the saddle", "is": "a saddle", "energy_eV": 2.13, "lengths_Å": {"N203–C202": 2.2, "C202–Cu84": 2.32}, "imaginary_wavenumber_per_cm": 379, "bonded_neighbours_Å": {"Cu84": "N203 1.90, C202 2.32, Cu85 2.50, Cu104 2.52, Cu87 2.55, Cu86 2.57, Cu83 2.60, Cu82 2.73, Cu57 2.80", "C202": "H211 1.09, H212 1.09, C201 1.50, Cu84 2.32", "N203": "H213 1.01, Cu82 1.89, Cu84 1.90, Cu83 1.92"}, "bader_charges_e": {"Cu84": 0.34, "C202": -0.1, "N203": -1.08}, "work_function_eV": 2.95, "dipole_e_Å": 1.64, "other_bonds_since_the_reactants": "Cu83–N203 formed"}, {"state": "the path's end", "is": "a minimum", "energy_eV": 1.51, "lengths_Å": {"N203–C202": 3.27, "C202–Cu84": 2.07}, "bonded_neighbours_Å": {"Cu84": "C202 2.07, 9 Cu at 2.42 to 2.77", "C202": "H212 1.10, H211 1.11, C201 1.53, Cu84 2.07", "N203": "H213 1.01, Cu82 1.86, Cu83 1.86, Cu94 1.90"}, "bader_charges_e": {"Cu84": 0.18, "C202": -0.25, "N203": -1.19}, "work_function_eV": 3.18, "dipole_e_Å": 1.45, "other_bonds_since_the_reactants": "Cu83–N203 and Cu94–N203 formed, and Cu84–N203 parted"}]}], "other_sorts_that_were_searched": [{"sort": "loss of an alkene", "equation": "C₄H₁₀N* → C₄H₈ + HN* + H*", "outcome": "The potential ranked it behind those above, so DFT didn't follow it."}], "rates": {"about": "Rates are by transition-state theory, from each named method's energies on r²SCAN+rVV10's structures, with a value for each temperature. The spread is the range of the methods' logarithms. rev-vdW-DF2 and optB88-vdW are close kin, so their agreement shows little. Gases are ideal, with their translation, rigid rotation, symmetry number and spin. Calculated vibrations are r²SCAN+rVV10's harmonic ones, of the whole molecule and of the surface's light atoms that it engages. A small imaginary one counts as real, and any under 50 cm⁻¹ is raised to that. Estimated vibrations come from a rule of ours, which turns a gas's rigid motions into soft vibrations and is fitted to calculated ones, so their prefactors are only typical ones. On 919 calculated states, most of them outside that fit, it misses the free energy's thermal part by 12% on average (about 13-fold in a rate at 280 °C), and by far more with bulky ligands, so it's shifted to match a like calculated state where there is one. Every site is taken to cover 0.2 nm², to match the calculated one, to ignore its neighbours and to trap each molecule that strikes it while it's empty. Desorption follows from that by detailed balance. “At once” marks a constant over kT/h, about 10¹³ s⁻¹, where this theory fails and no spread is given. A reaction's rate is how fast an unreacted site is converted for good, if that were its only reaction. A product can fall back until its by-product leaves, or until a further step uses it up, which is assumed to take a second. Only the time that a site spends unreacted is counted, so a rate can exceed that step's. A layer's group that leaves as a molecule counts as lost only once it's in the gas. Tunnelling, other conformers and a weakly bound molecule's free gliding are left out, so the spread isn't the whole error. These are single steps on an ideal face, and not rates of growth.", "celsius": [150, 250, 350, 450], "reactions": [{"equation": "C₄H₁₀N* → C₄H₉N + H*", "vibrations": "calculated", "over_its_transition_state": {"log10_prefactor_per_second_at_250_C": 13.4, "arrhenius_activation_energy_eV_at_250_C": {"r²SCAN+rVV10": 1.01, "rev-vdW-DF2": 0.97, "optB88-vdW": 1.03}, "log10_rate_constant_per_second": {"r²SCAN+rVV10": [1.4, 3.7, 5.2, 6.4], "rev-vdW-DF2": [1.8, 4.0, 5.5, 6.6], "optB88-vdW": [1.2, 3.5, 5.1, 6.2], "spread": [0.6, 0.5, 0.4, 0.4]}}, "log10_reverse_rate_constant_per_second": {"r²SCAN+rVV10": [6.9, 8.0, 8.8, 9.4], "rev-vdW-DF2": [7.0, 8.1, 8.9, 9.4], "optB88-vdW": [6.6, 7.8, 8.6, 9.2], "spread": [0.4, 0.3, 0.3, 0.2]}, "desorption_of_its_by_product": {"log10_prefactor_per_second_at_250_C": 18.1, "arrhenius_activation_energy_eV_at_250_C": {"r²SCAN+rVV10": 0.82, "rev-vdW-DF2": 0.62, "optB88-vdW": 0.88}, "log10_rate_constant_per_second": {"r²SCAN+rVV10": [8.3, 10.2, 11.5, 12.4], "rev-vdW-DF2": [10.7, 12.1, 13.1, "at once"], "optB88-vdW": [7.7, 9.7, 11.0, 12.0], "spread": [3.0, 2.4, 2.1, null]}}, "log10_rate_per_site_per_second_if_it_were_the_only_reaction": {"r²SCAN+rVV10": [1.4, 3.7, 5.2, 6.4], "rev-vdW-DF2": [1.8, 4.0, 5.5, 6.6], "optB88-vdW": [1.1, 3.5, 5.1, 6.2], "spread": [0.7, 0.5, 0.4, 0.4]}}, {"equation": "C₄H₁₀N* → C₄H₉* + HN*", "note": "By r²SCAN+rVV10 at 150 °C its product mostly falls back, so its rate rests on the assumed further step, and would be higher if that is quicker, as when its parts move apart on the metal or one of them desorbs.", "vibrations": "estimated", "over_its_transition_state": {"log10_prefactor_per_second_at_250_C": 13.4, "log10_rate_constant_per_second": {"r²SCAN+rVV10": [-11.0, -6.3, -3.2, -0.9], "rev-vdW-DF2": [-10.4, -5.9, -2.8, -0.5], "optB88-vdW": [-10.4, -5.9, -2.8, -0.5], "spread": [0.6, 0.4, 0.4, 0.4]}}, "log10_rate_per_site_per_second_if_it_were_the_only_reaction": {"r²SCAN+rVV10": [-16.6, -13.4, -11.3, -9.7], "rev-vdW-DF2": [-17.7, -14.4, -12.1, -10.4], "optB88-vdW": [-18.0, -14.6, -12.3, -10.6], "spread": [1.4, 1.2, 1.0, 0.9]}}]}, "notes_on_the_results": {"doubts": ["In C₄H₁₀N* → C₄H₉* + HN* nothing was followed to the gas. Its products lie where the path ended, which may be far above their lowest places. So the molecule may decompose nearly as fast as it crosses that top."]}, "run_times": ["r²SCAN+rVV10 relaxation, with the learned potential PET-MAD choosing the steps, 2 runs (229 to 243 atoms): 247 to 346 s each on 16 vCPUs (AMD EPYC).", "r²SCAN+rVV10 single point, with a search for lower electronic states, 8 runs (229 to 243 atoms): 1,221 to 2,024 s each on 16 vCPUs (AMD EPYC, Intel Xeon).", "search for the step's paths with the learned potential PET-MAD and D3(BJ), 3 runs (243 atoms): 2,476 to 4,055 s each on 32 vCPUs (Intel Xeon).", "r²SCAN+rVV10 search for saddles and their ends in the DFT code, with the learned potential PET-MAD choosing the steps, 2 runs (243 atoms): 3,215 to 21,112 s each on 16 vCPUs (AMD EPYC, Intel Xeon).", "r²SCAN+rVV10 relaxation of a molecule in the DFT code, with the learned potential PET-MAD choosing the steps (14 atoms): 36 s on 8 vCPUs (AMD EPYC).", "r²SCAN+rVV10 single point of a molecule in the DFT code, with a search for lower electronic states (14 atoms): 55 s on 8 vCPUs (AMD EPYC).", "rev-vdW-DF2 single point of a molecule in the DFT code, with a search for lower electronic states (14 atoms): 68 s on 8 vCPUs (Intel Xeon).", "optB88-vdW single point of a molecule in the DFT code, with a search for lower electronic states (14 atoms): 67 s on 8 vCPUs (Intel Xeon).", "RPBE single point of a molecule in the DFT code, with a search for lower electronic states (14 atoms): 35 s on 8 vCPUs (Intel Xeon).", "rev-vdW-DF2 single point, with a search for lower electronic states (243 atoms): 1,297 s on 16 vCPUs (Intel Xeon).", "optB88-vdW single point, with a search for lower electronic states (243 atoms): 2,902 s on 16 vCPUs (Intel Xeon).", "RPBE single point, with a search for lower electronic states (243 atoms): 721 s on 16 vCPUs (AMD EPYC).", "rev-vdW-DF2 single points on 3 structures in the DFT code, with a search for lower electronic states (243 atoms): 2,063 s on 16 vCPUs (AMD EPYC).", "optB88-vdW single points on 3 structures in the DFT code, with a search for lower electronic states (243 atoms): 2,237 s on 16 vCPUs (AMD EPYC).", "RPBE single points on 3 structures in the DFT code, with a search for lower electronic states (243 atoms): 2,214 s on 16 vCPUs (AMD EPYC).", "rev-vdW-DF2 single points on 2 structures in the DFT code, with a search for lower electronic states (243 atoms): 1,456 s on 16 vCPUs (AMD EPYC).", "optB88-vdW single points on 2 structures in the DFT code, with a search for lower electronic states (243 atoms): 2,270 s on 16 vCPUs (Intel Xeon).", "RPBE single points on 2 structures in the DFT code, with a search for lower electronic states (243 atoms): 2,252 s on 16 vCPUs (Intel Xeon).", "r²SCAN+rVV10 force constants by finite differences in the DFT code, 7 runs (229 to 243 atoms): 355 to 7,171 s each on 16 vCPUs (AMD EPYC, Intel Xeon).", "r²SCAN+rVV10 force constants by finite differences in the DFT code (14 atoms): 1,011 s on 8 vCPUs (Intel Xeon)."]}